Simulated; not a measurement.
{"formula": "YAu2Ge", "space_group": "Cmcm", "property": "optical response and colour of a metal", "method": {"name": "r²SCAN", "program": "dft", "known_error": "In our tests on 21 metals, its reflectance near 633 nm missed the measured one by 4 percentage points in the median, but by 19 to 28 in copper, TiN and AuAl₂, and in an earlier test by 38 in VN."}, "notes": ["The spectrum is that of independent particles, without local fields or spin–orbit coupling. The free electrons' damping isn't calculated, but taken as 0.1 eV. The transitions between bands are smeared by 0.1 eV, and their lifetimes, which would smooth peaks and dips, are left out.", "A reflectance is a flat surface's at normal incidence, and the colour is that of its mirror reflection in daylight. They and ε are means over polarisations. The film is free-standing and has that mean ε, and the sunlight is AM1.5G. The sphere is far smaller than the wavelength, and a value for a range is a mean over photon energy. The dip is the lowest clear local minimum from 390 to 750 nm, and its place is only rough.", "r²SCAN puts the filled d bands of Au too high, so any transitions from them begin too low, in a true metal by some tenths of an eV.", "The lowest plasmon is taken as the first energy at which ε₁ rises through zero with an ε₂ under 2, or under 5 if that zero is sharp. The strongest peak of energy loss can lie far higher. Over 8 eV ε₁ often grazes zero, so the plasmon can be many eV wide, and another zero could have counted. Its energy hasn't been tested against measurement."], "caution": "The crystal's structure or ground state is in some doubt; see the notes after the results.", "structure": {"cell": {"a": 4.183, "b": 10.563, "c": 7.184}, "sites": [["Y", "4c", 0, 0.0672, 0.25], ["Au", "8f", 0, 0.3715, 0.051], ["Ge", "4c", 0, 0.7795, 0.25]], "relaxed_in": "r²SCAN", "starting_structure": "a calculated one from the Alexandria database"}, "values": {"unscreened_plasma_energy_of_free_electrons_eV": 3.7, "least_unscreened_plasma_energy_over_polarisations_eV": 2.9, "polarisation_of_plasmon_and_onset": "along a", "lowest_plasmon_eV": 12.99, "interband_onset_eV": null, "reflectance_percent": {"450 nm": 56, "550 nm": 57, "633 nm": 52, "650 nm": 51}, "permittivity_at_633_nm": {"ε1": 12, "ε2": 24}, "dip_in_reflectance": {"wavelength_nm": 410, "reflectance_percent": 49}, "interband_ε2": {"0.5 eV": 29, "0.75 eV": 22, "1 eV": 18, "1.25 eV": 21, "1.5 eV": 18, "2 eV": 25, "3 eV": 14, "5 eV": 7.3}, "colour_CIELAB": {"L*": 79, "a*": -3, "b*": 0, "C*": 3}, "sunlight_absorbed_by_an_opaque_piece_percent": 46, "daylight_through_a_10_nm_film_percent": 17, "width_of_hyperbolic_range_eV": 0.0, "absorption_of_a_small_sphere_in_water_um2_per_um3": {"400 to 700 nm": 12, "700 to 1350 nm": 5.4}, "mean_interband_ε2_from_800_to_2500_nm": 21}, "ground_state": {"method": "r²SCAN", "program": "dft", "energy_above_hull_meV_per_atom": 31, "magnetic_order": "none"}, "notes_on_the_results": {"notes": ["The free electrons' plasma energy is 3.70 eV (4.8 along a, 2.9 along b and 3.1 along c). The plasmon is given for light polarised along a, where the crystal conducts best. That polarisation's ε₁ first rises through zero at 1.18 eV, but with an ε₂ of 15 that is too damped to count as a plasmon. The lowest zero that is sharp, or has little loss, is the plasmon at 12.99 eV.", "Up to 8 eV, the mean ε₂ of the transitions between bands has a local peak of 27 at 2.2 eV. For light polarised along a, the ε₂ of the transitions between bands is already over 1 at 0.3 eV, the lowest energy that is looked at, so no onset is given. A clear window, in which it stays under 1 just above the plasmon, is looked for only where the plasmon lies under 5 eV.", "At 633 nm, depending on the polarisation, it reflects 51% along a, 57% along b and 48% along c, a contrast of 9 points.", "The absorption of a small sphere of it in water has no strong, clear peak between 0.5 and 5 eV, but rises to 62 μm² per μm³ by 5 eV. The sphere's plasmon needs ε₁ near −3.5 and a small ε₂.", "From 0.59 eV to 1.18 eV, ε₁ is negative for one polarisation and positive for another, and that is the widest of several such stretches. But to count as hyperbolic it has to be larger in size than ε₂ in both, and no such range is 0.05 eV wide. Within that stretch it comes nearest at 0.90 eV, where ε is −11 + 13i along a, 15 + 17i along b and 1.4 + 28i along c.", "The remaining notes are on the crystal's structure and ground state.", "The crystal lies 31 meV per atom above another structure of this formula, one built by analogy with a form of CaAu₂Ge, in space group Pnma."]}, "run_times": {"this_property": ["r²SCAN single point with independent-particle optics (8 atoms, 384 k-points, 121 bands, k·p interpolation between the k-points): 90 s on 4 vCPUs (AMD EPYC)."]}}